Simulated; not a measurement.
{"formula": "LaIr3", "space_group": "R-3m", "property": "phonon spectrum", "method": {"name": "harmonic phonons by finite displacements in r²SCAN", "program": "Our DFT code for the forces and phonopy 4.13 for the interpolation, with our own scripts for the force constants and sums", "known_error": "In our tests of r²SCAN, 11 of 136 crystals with a measured structure had an imaginary mode, and in 7 crystals whose lowest mode was at 20i to 73i cm⁻¹, VASP's lay within 9 cm⁻¹ of it."}, "notes": ["The force constants are from frozen waves at 4 distinct wavevectors, on a superlattice that is at least 10 Å across. The softest waves were calculated again with more k-points.", "The electrons are smeared by 0.15 eV, which weakens any anomaly that comes from the Fermi surface.", "The zone's boundary is listed only where a wave doubles the cell.", "In a metal an imaginary mode can depend on the functional: in our test on a compound without moments, one of about 70i cm⁻¹ in r²SCAN was a real 75 in PBEsol.", "The k-points can move a metal's low modes far: in our tests a denser mesh raised one by half in one metal, and made a large imaginary one real in another.", "A negative frequency is an imaginary one.", "Wavevectors q are in the reciprocal axes of the conventional cell.", "The values leave out spin–orbit coupling."], "caution": "Some of these results are doubtful; see the notes after them.", "values": {"has_imaginary_modes": true, "most_imaginary_frequency_cm-1": -7, "most_imaginary_at": "q = (0, 0, 3/2)", "highest_frequency_cm-1": 221, "optical_frequencies_at_gamma_cm-1": [35, 35, 61, 61, 61, 61, 69, 85, 88, 91, 91, 106, 106, 108, 108, 113, 113, 117, 128, 128, 129, 131, 139, 139, 140, 153, 153, 156, 156, 162, 189, 208, 221], "frequencies_at_zone_boundary_cm-1": {"q = (0, 0, 3/2)": [-7, -7, 31, 31, 43, 43, 69, 72, 74, 74, 84, 84, 85, 92, 98, 102, 102, 111, 111, 124, 124, 125, 127, 127, 130, 134, 137, 137, 151, 151, 153, 153, 172, 181, 210, 221], "q = (0, 1/2, 1)": [19, 45, 50, 58, 70, 70, 72, 75, 77, 78, 88, 90, 92, 92, 92, 100, 109, 115, 117, 118, 125, 131, 138, 140, 141, 145, 146, 151, 154, 156, 157, 165, 180, 192, 204, 212], "q = (1/2, 0, 1/2)": [29, 31, 53, 55, 59, 69, 74, 74, 80, 82, 83, 89, 91, 96, 102, 104, 108, 113, 114, 120, 121, 125, 139, 140, 141, 145, 147, 151, 155, 156, 158, 161, 182, 192, 202, 212]}, "dispersion_cm-1": {"(ζ, 0, 0)": {"ζ = 0": [0, 0, 0, 35, 35, 61, 61, 61, 61, 69, 85, 88, 91, 91, 106, 106, 108, 108, 113, 113, 117, 128, 128, 129, 131, 139, 139, 140, 153, 153, 156, 156, 162, 189, 208, 221], "ζ = 1/4*": [-12, 26, 39, 44, 64, 68, 69, 71, 79, 79, 85, 85, 89, 95, 96, 105, 106, 111, 112, 119, 123, 127, 129, 135, 138, 140, 143, 145, 152, 152, 158, 162, 164, 191, 206, 219], "ζ = 3/4*": [9, 15, 46, 46, 62, 62, 73, 79, 80, 83, 83, 84, 88, 91, 102, 105, 107, 109, 112, 116, 124, 127, 128, 131, 136, 137, 143, 145, 151, 152, 157, 162, 168, 188, 207, 219], "ζ = 3/2": [19, 45, 50, 58, 70, 70, 72, 75, 77, 78, 88, 90, 92, 92, 92, 100, 109, 115, 117, 118, 125, 131, 138, 140, 141, 145, 146, 151, 154, 156, 157, 165, 180, 192, 204, 212]}, "(ζ, ζ, 0)": {"ζ = 0": [0, 0, 0, 35, 35, 61, 61, 61, 61, 69, 85, 88, 91, 91, 106, 106, 108, 108, 113, 113, 117, 128, 128, 129, 131, 139, 139, 140, 153, 153, 156, 156, 162, 189, 208, 221], "ζ = 1/6*": [-17, 30, 45, 48, 68, 68, 71, 74, 79, 84, 84, 85, 90, 94, 96, 103, 104, 111, 112, 117, 123, 129, 133, 137, 140, 141, 141, 147, 150, 155, 157, 162, 167, 192, 205, 218], "ζ = 1/3*": [31, 36, 48, 66, 71, 73, 77, 79, 80, 81, 85, 89, 91, 96, 97, 98, 105, 106, 121, 121, 127, 136, 138, 140, 140, 146, 149, 153, 153, 155, 156, 161, 187, 189, 207, 207], "ζ = 1/2": [19, 45, 50, 58, 70, 70, 72, 75, 77, 78, 88, 90, 92, 92, 92, 100, 109, 115, 117, 118, 125, 131, 138, 140, 141, 145, 146, 151, 154, 156, 157, 165, 180, 192, 204, 212]}, "(0, 0, ζ)": {"ζ = 0": [0, 0, 0, 35, 35, 61, 61, 61, 61, 69, 85, 88, 91, 91, 106, 106, 108, 108, 113, 113, 117, 128, 128, 129, 131, 139, 139, 140, 153, 153, 156, 156, 162, 189, 208, 221], "ζ = 3/4*": [-4, -4, 31, 31, 42, 51, 51, 69, 69, 70, 85, 88, 88, 89, 103, 103, 109, 109, 113, 118, 118, 126, 128, 128, 131, 135, 138, 138, 152, 152, 155, 155, 168, 185, 209, 221], "ζ = 3/2": [-7, -7, 31, 31, 43, 43, 69, 72, 74, 74, 84, 84, 85, 92, 98, 102, 102, 111, 111, 124, 124, 125, 127, 127, 130, 134, 137, 137, 151, 151, 153, 153, 172, 181, 210, 221]}}, "density_of_states": {"bin_width_cm-1": 20, "percent_of_modes": [2, 4, 5, 13, 17, 13, 14, 18, 4, 3, 5, 0], "percent_imaginary": 0.5}, "mean_frequency_cm-1": null, "zero_point_energy_meV_per_atom": null, "vibrational_entropy_J_per_K_mol_atoms": null, "isochoric_heat_capacity_J_per_K_mol_atoms": null}, "structure": {"cell": {"a": 5.388, "c": 26.555}, "sites": [["La", "3a", 0, 0, 0], ["La", "6c", 0, 0, 0.1395], ["Ir", "3b", 0, 0, 0.5], ["Ir", "6c", 0, 0, 0.3313], ["Ir", "18h", 0.164, 0.836, 0.4133]], "relaxed_in": "r²SCAN", "starting_structure": "a calculated one from the Materials Project"}, "ground_state": {"method": "r²SCAN", "program": "our DFT code", "energy_above_hull_meV_per_atom": 4, "magnetic_order": "none"}, "notes_on_the_results": {"notes": ["There are imaginary modes at 1 of the 4 wavevectors that were calculated. The lowest calculated mode is 7i cm⁻¹ at q = (0, 0, 3/2). It has 97% of its kinetic energy on Ir. Ir moves furthest. So the crystal, as calculated, would probably distort at 0 K, unless zero-point motion prevents it. Heat can make such a structure stable, which harmonic phonons can't show. The interpolation between the waves goes down to 17i cm⁻¹, which may be its own error.", "The sums over the modes don't count as values, since they need every mode to be real. With every imaginary mode, which is 0.5% of all, taken as a real one of the same size, the sums over the zone give a mean frequency of 114 cm⁻¹, a zero-point energy of 21.2 meV per atom, and at 298 K an entropy of 43.2 and a heat capacity of 24.2 J/(K·mol of atoms). The lowest gap in the spectrum runs from 193 to 202 cm⁻¹.", "The dispersion's lines are in the reciprocal axes of the conventional cell, and run from Γ up to the wave that doubles the primitive cell. A point with * is interpolated, which is least sure for the lowest branches, and can make a real mode imaginary. A mode with * that lies below the lowest calculated one may be the interpolation's own error. Here the interpolation may well make the lowest modes too soft."]}, "run_times": {"this_property": ["Our DFT code, r²SCAN single point (12 atoms, 512 k-points): 24 s on 4 vCPUs (AMD EPYC).", "Our DFT code, r²SCAN single point, 60 runs: from 30 s (12 atoms, 1,568 k-points) to 6.8 min (24 atoms, 784 k-points) on 16 vCPUs (AMD EPYC), summing to 3.0 h.", "phonopy, phonon spectrum and thermal properties from given force constants (12 atoms): 2 s on 4 vCPUs (AMD EPYC).", "phonopy, phonon density of states from given force constants (12 atoms): 2 s on 4 vCPUs (AMD EPYC).", "phonopy, phonon dispersion from given force constants (12 atoms): 1 s on 4 vCPUs (AMD EPYC).", "Together these used 48 vCPU-hours."]}}